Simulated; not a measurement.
{"material": "amorphous Hf₄₈Zr₂₈Al₂₄ oxide", "family": "amorphous high-κ oxides", "design": {"base": "Hf", "second": "Al", "second_percent": 24, "third": "Zr", "third_percent": 28, "fourth": null, "fourth_percent": 0, "nitrogen": 0}, "nominal_atomic_percent": {"Al": 8.33, "Hf": 16.67, "O": 65.28, "Zr": 9.72}, "method": "One cell of this glass, which learned potentials quenched from the melt and DFT then relaxed. One cell's values scatter about the glass's. Springs kept the hot anions from pairing. So fast a quench leaves more disorder than a real glass has, and the composition may really crystallise or unmix. VASP then calculated the cells in r²SCAN+rVV10 at one k-point, without spin. A cell counts as relaxed if no force is over 0.15 eV/Å. A learned potential proposes how the ions follow a strain or a field, and directions in which it slides are pinned. That can leave one cell's modulus a fifth too high. The moduli are Voigt's averages, an upper bound. Neighbours are counted within 1.32 times the cation's usual distance to its three nearest anions, and their means are over the cations. The mean bond length averages each kind of bond's median. The formation energy is from the elements' crystals and molecules, whose runs had their own cutoff and k-meshes, with no correction. The electrons' responses are plain r²SCAN's. The spectrum is of independent electrons on a finer mesh, with the empty bands raised by HSE06's shift. Tauc's line is fitted where α is 30,000 to 200,000 per cm, and no gap is given where it ends well below the cells' lowest transitions. The index is at 633 nm, from ε∞ in a finite field, with that spectrum's dispersion.", "check_against_measurements": {"summary": "Against measurements on dense films and bulk glasses of oxides and oxynitrides, this method's mean error, and its root-mean-square error in a change, were: density 1% low and 5% (45 cases); Young's modulus 18% low and 21% (29 cases); index 1% high and 3% (34 cases); dielectric constant κ 3% low and 37% (76 cases); Tauc gap 13% low and 23% (31 cases, and 1 with no value). Over amorphous materials of all sorts, they were 1% high and 2% for 50 bond lengths, and 1% high and 13% for 53 coordination numbers. No formation energy or thermal conductivity was compared.", "properties": {"density": {"bar": "met", "least_change_taken_as_resolved": "12%"}, "Young's modulus": {"bar": "missed, with an error in a change of 21% (23% among films), against a bar of 11% and 64% for predicting no change", "least_change_taken_as_resolved": "26%"}, "refractive index": {"bar": "missed, with an error in a change of 4.1% among films, against a bar of 3.5% and 19% for predicting no change", "least_change_taken_as_resolved": "7%"}, "dielectric constant κ": {"bar": "missed, with an error in a change of 37% (45% among films), against a bar of 15% and 90% for predicting no change", "least_change_taken_as_resolved": "57%"}, "Tauc gap": {"bar": "missed, with an error in a change of 23%, against a bar of 9% and 39% for predicting no change", "least_change_taken_as_resolved": "26%"}, "mean bond length": {"bar": "missed, with an error in a change of 2.7% among films, against a bar of 2% and 22% for predicting no change", "least_change_taken_as_resolved": "4%"}, "mean coordination number": {"bar": "missed, with an error in a change of 13% (15% among films), against a bar of 10% and 69% for predicting no change", "least_change_taken_as_resolved": "17%"}}}, "atoms_in_the_cell": {"Al": 8, "Hf": 17, "O": 66, "Zr": 10}, "density_g_per_cm3": 7.056, "youngs_modulus_gpa": 130.671, "mean_coordination": 6.0, "mean_bond_length_angstrom": 2.061, "formation_energy_ev_per_atom": -3.598, "static_dielectric_constant": 19.524, "refractive_index": 2.038, "tauc_gap_ev": 5.416, "bulk_modulus_gpa": 127.526, "shear_modulus_gpa": 49.153, "electronic_dielectric_constant": 4.037, "hse06_gap_between_levels_at_gamma_ev": 5.041, "failures": [], "structure_from_the_learned_potential": {"cubic_cell_side_angstrom": 10.723, "positions_angstrom": {"Al": [[3.249, 6.736, 10.149], [2.734, 5.888, 6.12], [4.441, 7.333, 2.495], [8.536, 9.069, 9.367], [5.068, 9.07, 4.942], [2.437, 3.066, 5.087], [3.467, 10.635, 9.298], [6.425, 10.269, 7.691]], "Hf": [[7.189, 3.83, 3.276], [8.997, 1.065, 8.387], [9.034, 8.362, 5.655], [7.044, 1.555, 0.334], [2.319, 10.024, 1.81], [9.851, 2.496, 2.155], [7.583, 6.943, 1.279], [10.138, 10.157, 2.421], [4.037, 3.081, 8.654], [4.864, 4.296, 0.761], [0.346, 7.062, 0.499], [5.731, 6.005, 8.326], [7.264, 9.826, 2.994], [3.649, 8.436, 7.312], [1.726, 8.255, 4.59], [6.511, 6.422, 4.929], [0.635, 3.277, 7.489]], "O": [[0.639, 0.856, 1.206], [1.393, 3.723, 3.779], [10.451, 1.344, 3.611], [6.08, 8.299, 2.074], [6.075, 4.493, 4.84], [9.843, 1.721, 6.674], [6.594, 5.316, 0.548], [4.899, 7.426, 4.233], [4.049, 2.606, 4.658], [7.145, 8.495, 4.677], [8.217, 2.482, 9.617], [9.234, 3.921, 3.492], [2.896, 3.507, 1.063], [1.906, 7.422, 6.685], [6.803, 2.098, 4.295], [10.67, 3.571, 0.683], [0.18, 9.461, 6.18], [5.404, 4.201, 7.603], [8.65, 6.218, 5.159], [10.511, 7.599, 4.421], [2.035, 3.638, 8.919], [2.084, 5.999, 0.588], [2.43, 9.754, 8.198], [9.261, 6.023, 0.688], [6.968, 6.659, 6.881], [1.1, 9.985, 3.645], [7.16, 8.104, 10.246], [4.325, 7.43, 0.698], [2.14, 6.176, 4.447], [7.895, 3.732, 6.672], [0.434, 5.99, 2.412], [4.535, 7.652, 9.024], [8.557, 0.73, 1.898], [3.055, 1.501, 9.704], [8.071, 3.152, 1.32], [7.227, 5.939, 3.02], [1.712, 7.47, 9.49], [4.203, 5.512, 2.392], [7.623, 5.423, 8.951], [10.038, 4.505, 8.68], [4.587, 1.827, 7.301], [5.449, 2.716, 10.218], [0.114, 1.951, 9.031], [5.704, 2.938, 2.079], [9.062, 10.037, 4.254], [5.534, 10.422, 3.978], [7.793, 10.714, 9.904], [5.21, 10.279, 9.055], [7.153, 1.094, 7.271], [0.609, 8.868, 1.311], [3.232, 0.86, 2.479], [9.88, 7.927, 9.783], [4.198, 5.181, 9.709], [2.956, 8.355, 2.803], [8.668, 8.693, 1.979], [10.614, 4.681, 6.155], [9.823, 7.338, 7.24], [3.319, 9.213, 5.399], [2.5, 4.204, 6.464], [1.561, 1.874, 6.037], [7.931, 9.3, 7.651], [6.039, 0.05, 1.353], [10.074, 10.123, 8.783], [5.405, 9.272, 6.656], [4.293, 6.478, 6.726], [3.406, 9.813, 0.143]], "Zr": [[5.432, 9.055, 0.087], [0.13, 0.611, 5.375], [2.218, 4.972, 2.379], [8.808, 5.401, 7.193], [8.741, 4.369, 10.262], [10.454, 5.486, 4.284], [1.411, 2.394, 10.541], [0.483, 8.521, 8.194], [4.866, 1.503, 3.291], [6.217, 2.732, 6.268]]}}, "structure_relaxed_by_dft": {"cubic_cell_side_angstrom": 10.709, "positions_angstrom": {"Al": [[3.248, 6.726, 10.127], [2.749, 5.876, 6.094], [4.429, 7.325, 2.484], [8.524, 9.056, 9.351], [5.061, 9.059, 4.936], [2.436, 3.052, 5.071], [3.466, 10.622, 9.287], [6.419, 10.255, 7.681]], "Hf": [[7.17, 3.841, 3.249], [8.991, 1.08, 8.387], [9.0, 8.349, 5.673], [7.026, 1.564, 0.332], [2.295, 10.024, 1.795], [9.846, 2.492, 2.167], [7.572, 6.951, 1.297], [10.113, 10.134, 2.427], [4.037, 3.067, 8.624], [4.847, 4.3, 0.752], [0.353, 7.048, 0.497], [5.733, 5.993, 8.323], [7.247, 9.833, 3.01], [3.643, 8.421, 7.296], [1.724, 8.233, 4.569], [6.474, 6.41, 4.939], [0.632, 3.271, 7.473]], "O": [[0.654, 0.846, 1.213], [1.375, 3.708, 3.771], [10.432, 1.334, 3.616], [6.056, 8.299, 2.07], [6.068, 4.477, 4.838], [9.845, 1.735, 6.674], [6.595, 5.304, 0.571], [4.878, 7.425, 4.219], [4.051, 2.615, 4.629], [7.113, 8.489, 4.68], [8.194, 2.486, 9.612], [9.211, 3.924, 3.488], [2.9, 3.501, 1.068], [1.912, 7.397, 6.668], [6.806, 2.09, 4.253], [10.671, 3.575, 0.702], [0.168, 9.437, 6.183], [5.414, 4.188, 7.595], [8.62, 6.216, 5.154], [10.495, 7.586, 4.426], [2.037, 3.626, 8.907], [2.095, 5.99, 0.592], [2.427, 9.741, 8.19], [9.244, 6.028, 0.691], [6.973, 6.656, 6.886], [1.093, 9.97, 3.645], [7.155, 8.091, 10.238], [4.332, 7.406, 0.684], [2.158, 6.163, 4.424], [7.897, 3.718, 6.66], [0.427, 5.996, 2.409], [4.533, 7.643, 9.007], [8.546, 0.724, 1.892], [3.068, 1.5, 9.707], [8.072, 3.147, 1.323], [7.204, 5.945, 3.033], [1.714, 7.453, 9.478], [4.202, 5.506, 2.388], [7.607, 5.4, 8.947], [10.031, 4.495, 8.677], [4.593, 1.809, 7.273], [5.443, 2.718, 10.197], [0.109, 1.956, 9.035], [5.7, 2.942, 2.051], [9.043, 10.018, 4.26], [5.508, 10.41, 3.967], [7.775, 10.697, 9.881], [5.206, 10.27, 9.044], [7.164, 1.085, 7.251], [0.597, 8.851, 1.315], [3.21, 0.871, 2.477], [9.871, 7.921, 9.773], [4.189, 5.172, 9.682], [2.942, 8.343, 2.774], [8.64, 8.678, 1.994], [10.605, 4.684, 6.15], [9.812, 7.313, 7.236], [3.307, 9.199, 5.388], [2.502, 4.194, 6.447], [1.566, 1.863, 6.022], [7.917, 9.265, 7.628], [6.025, 0.064, 1.36], [10.057, 10.113, 8.767], [5.394, 9.264, 6.649], [4.313, 6.465, 6.698], [3.398, 9.789, 0.143]], "Zr": [[5.42, 9.044, 0.092], [0.128, 0.599, 5.375], [2.207, 4.972, 2.383], [8.794, 5.391, 7.19], [8.735, 4.368, 10.266], [10.417, 5.482, 4.282], [1.424, 2.407, 10.535], [0.484, 8.506, 8.181], [4.859, 1.502, 3.26], [6.222, 2.725, 6.246]]}}, "run_times": ["melt and quench on the learned potential PET-MAD-S 1.6 (with VASP's single points, to correct its pressure), 6 runs (98 to 103 atoms): 3,127 to 8,820 s each on 4 vCPUs (AMD EPYC, Intel Xeon).", "r²SCAN+rVV10 relaxation in VASP, 6 runs (98 to 103 atoms): 404 to 671 s each on 16 vCPUs (AMD EPYC).", "r²SCAN response to a field in VASP, 4 runs (98 to 103 atoms): 853 to 1,927 s each on 16 vCPUs (AMD EPYC, Intel Xeon).", "r²SCAN+rVV10 force constants in VASP, 4 runs (98 to 103 atoms): 446 to 880 s each on 16 vCPUs (AMD EPYC, Intel Xeon).", "r²SCAN+rVV10 elastic constants in VASP, 6 runs (98 to 103 atoms): 687 to 3,142 s each on 16 vCPUs (AMD EPYC, Intel Xeon).", "HSE06 levels in VASP, 4 runs (98 to 103 atoms): 175 to 270 s each on 16 vCPUs (AMD EPYC, Intel Xeon).", "r²SCAN optical spectrum in VASP, 4 runs (98 to 103 atoms): 400 to 1,060 s each on 16 vCPUs (AMD EPYC, Intel Xeon)."]}